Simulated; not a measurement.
{"formula": "Li2CaCeCl8", "space_group": "P-1", "property": "spin–orbit splittings at the band edges", "method": {"name": "r²SCAN with spin–orbit coupling", "program": "dft", "known_error": "In our tests on 11 semiconductors with no atom heavier than tellurium, r²SCAN's split-off energies were typically 5% under the measured ones (in Carrier and Wei, arXiv:cond-mat/0403409), while its gaps are usually too narrow, and its spin splittings have had only one test against measurement (Sakano et al., arXiv:1205.3005)."}, "notes": ["The bands, and so the gap, were made self-consistent with spin–orbit coupling, with no atom moved.", "The crystal has an inversion, which with time reversal keeps every level twofold, so no band's spins are split.", "Coordinates of k are in the reciprocal axes of the conventional cell.", "The remaining notes are on the crystal's structure and ground state.", "The gap of a halide in r²SCAN+rVV10 is typically 25 to 35% too narrow, by our tests."], "values": {"r²SCAN_gap_without_the_coupling_eV": 1.41, "r²SCAN_gap_with_the_coupling_eV": 1.32, "valence_top_at": "Γ", "conduction_bottom_at": "zone-boundary point k = (0.5, 0, −0.5)", "valence_spin_splitting_meV": 0, "valence_spin_splitting_coefficient_α_eV_Å": 0, "conduction_spin_splitting_meV": 0, "conduction_spin_splitting_coefficient_α_eV_Å": 0}, "structure": {"cell": {"a": 6.347, "b": 6.451, "c": 8.212, "alpha": 73.3, "beta": 89.94, "gamma": 78.28}, "sites": [["Li", "2i", 0.4524, 0.3594, 0.1728], ["Ca", "1a", 0, 0, 0], ["Ce", "1b", 0, 0, 0.5], ["Cl", "2i", 0.1163, 0.2315, 0.6859], ["Cl", "2i", 0.1049, 0.2533, 0.2001], ["Cl", "2i", 0.3818, 0.7499, 0.5485], ["Cl", "2i", 0.3941, 0.7417, 0.058]], "relaxed_in": "r²SCAN+rVV10", "starting_structure": "a calculated one from the Alexandria database"}, "ground_state": {"method": "r²SCAN+rVV10", "program": "dft", "energy_above_hull_meV_per_atom": 52, "magnetic_order": "none"}, "notes_on_the_results": {"notes": ["Without the coupling, the conduction edge at the zone-boundary point k = (0.5, 0.5, 0) has three levels within 172 meV. With it, the second pair of levels there lies 149 meV higher than the first, and the third 302 meV higher. The closest fit to one threefold level has a split-off energy of 193 meV, with the reverse of the coupling's sign in p orbitals. That doesn't count as a value, since they may be unrelated f levels of Ce.", "Without the coupling, the valence edge isn't a threefold level that lies clear of the other bands, so it gets no split-off energy."]}, "run_times": {"this_property": ["r²SCAN single point (12 atoms, 40 k-points): 30 s on 4 vCPUs (Intel Xeon).", "r²SCAN single point (12 atoms, 140 k-points): 30 s on 16 vCPUs (Intel Xeon).", "r²SCAN single point with band energies, 2 runs (12 atoms, 40 k-points): 5 s (bands at 51 k-points) and 13 s (bands at 145 k-points) on 16 vCPUs.", "r²SCAN+SOC single point with band energies (12 atoms, 40 k-points, with a search for the band edges over many further k-points): 8 s on 16 vCPUs (AMD EPYC).", "Together these used 17 vCPU-minutes."]}}